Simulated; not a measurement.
{"case": "Sn in place of Si at the interface of PtSi(110) on Si(111)", "method": "The results below are calculated by density functional theory, and not measured. Each follows the name of its functional. The learned potential PET-MAD relaxed 291 starting structures. From its lowest, r²SCAN in our DFT code (PAW, 500 eV, Gaussian smearing of 0.1 eV) relaxed 20 to 0.02 eV/Å on a shifted 3×2 k-mesh, and gave the listed sites' values on 6×4. The slab has a dipole correction. Its two ends are held, at the distance that PET-MAD's relaxation or else the clean cell gave, unless r²SCAN's stress across it was over 0.3 GPa and so reset that. HSE06, also in our DFT code, ran on the whole cell at r²SCAN's structures. Its value is its difference from r²SCAN on 3×2, added to r²SCAN's. Taking that on 2×1 instead moves the energies and shifts that are given by up to 0.02 eV. For 4 of HSE06's sites our DFT code warned that a state with a gap or unpaired electrons might lie lower, which wasn't pursued. Band edges are the bulk crystal's in the same functional, placed in the cell by the potential at its atoms. For the lower density, only each region's lowest site, and any undistorted rival of a distorted one, were relaxed again by r²SCAN in a wider cell, with spin where they had it and values on 3×3. The meshes leave a change of under about 0.03 eV between the densities unresolved. A site has spin only where a moment is given. Nothing has spin–orbit coupling.", "check_against_measurements": "This method failed its check against measurements: r²SCAN missed 14 segregation and partition energies at silicides and germanides by 0.46 eV (root mean square), against 0.28 eV for guessing zero, though nearly all of those rest on one study each and about half weren't at equilibrium. Its shifts at the lowest site missed 22 measured changes in the effective barrier, mostly at unknown densities of dopant, by 0.26 eV, against 0.29 eV for guessing no change, and had the right sign for only 11 of the 15 that were 0.1 eV or more. No measurement tested the segregation energy from the semiconductor's interior, which site is lowest, the barriers themselves, or any value in HSE06 or at the lower density.", "numerical_checks": "In 24 cases at contacts, r²SCAN single points in VASP came within 0.08 eV of our DFT code's for one segregation energy each and any shift, and a finer k-mesh moved those by up to 0.04 eV. A longer search found no lower site for that energy but for a form of Se in Si that only a dense sheet can take. A slab thinner by a fifth moved four dopants' energies at one contact by up to 0.07 eV from the semiconductor's interior and 0.13 eV from the metal's.", "limits": "This is one ordered interface at 0 K, with one dopant atom in each cell. It has no steps, dislocations, vacancies, clusters or second phases, which can dominate a real sample, and nothing tests whether so much of the dopant would dissolve.", "interface": "Calculated figures here are r²SCAN's, unless another method is named. PtSi (MnP type, space group Pnma, with a = 5.61, b = 3.61 and c = 5.95 Å before straining) is laid with its (110) face on Si(111), and its [0 0 1] direction along the semiconductor's [1 0 −1]. The semiconductor has r²SCAN's own lattice, and the contact is strained to fit it, by −2.9% along that direction and −0.1% across it. That leaves it under a mean compression of 2.8 GPa, which a relaxed film lacks. That stress raises a dopant's energy inside the contact by about 0.09 eV for each 5 Å³ that it adds, and does the opposite for one that shrinks the crystal. This orientation was picked because it fits a small cell, and needn't be the one in which a real film grows. Inside the contact, atoms have relaxed 0.09 Å (root mean square) off the strained crystal's sites. The Si ends in a plane of 6 Si. The next plane has 6 Si, and the one over it 5 Pt. At the interface, 3 Si and 1 Pt lie off the contact's own sites, and are counted with it. The bonds from the semiconductor to the contact, up to 1.2 times the sum of the covalent radii, are 6 Si–Si of 2.29 to 2.46 Å. The contact lacks 1 Pt, whose site 3.7 Å over the boundary is empty. The slab has 29 Å of the semiconductor under 16 Å of the contact. The contact's far face is held on the strained crystal's sites, and is bare. Hydrogen closes every bond of the semiconductor's far face. The learned potential PET-MAD searched over where each crystal ends and how the two lie, with single atoms of Pt and Si added or removed, and r²SCAN relaxed 10 of its lowest structures. The lowest of those was taken. Short anneals with that potential then found no lower arrangement of the same atoms, and in r²SCAN another is only 0.17 eV higher. The search may have missed a lower structure, and kept only abrupt ones, so any mixing or further reaction of the two crystals is left out. The structure wasn't compared with a measured one.", "definitions": "The segregation energy is that of the cell with Sn on the lowest site found at the interface, less that with it on the lowest found in one side's interior, both in place of Si. It is negative where the dopant prefers the interface, which reaches from about 4.6 Å under the boundary to 3.6 Å over it. The boundary is the height at which Si, below, meets PtSi. The energies in sites count from that lowest site at the interface. Every cell is neutral and has one dopant, so in an interior too the dopants form a sheet. Its carriers can pass to the other side, 1 to 2 nm away, so that reference isn't a bulk crystal's at a set Fermi level. The shift is the doped cell's barrier for electrons less the clean cell's, from the electrostatic potential at the deep atoms of each side, so that it includes any band bending in the first 1 to 2 nm. The barrier for holes changes by as much the other way. A barrier lies between the Fermi level and a band edge of bulk Si, and is negative where the Fermi level is in that band. Sn was also tried in place of Pt or as an interstitial, with DFT only where the potential put that near the lowest. Sites that replace different atoms are compared at the chemical potentials that the crystals Si and PtSi set.", "dopant_density_in_1e14_per_cm2": 1.3, "segregation_energy_eV": {"from the interior of Si": {"r2SCAN": -0.91, "HSE06": -0.95}, "from the interior of PtSi": {"r2SCAN": -1.16, "HSE06": -1.15}}, "electron_barrier_shift_eV": {"r2SCAN": -0.03, "HSE06": -0.03}, "lowest_site_at_the_interface": {"relaxed_in": "r2SCAN", "place": "the first atomic layer of PtSi", "sort": "in place of Si", "height_over_the_boundary_A": 1.2, "neighbours": "3 Si at 2.63 to 2.88 Å and 3 Pt at 2.79 to 2.83 Å", "replaces_atom": 126}, "partition_energy_eV": {"inside PtSi less inside Si": {"r2SCAN": 0.25, "HSE06": 0.2}}, "barriers_eV": {"r2SCAN": {"clean": {"for electrons": 0.39, "for holes": 0.38}, "doped": {"for electrons": 0.36, "for holes": 0.41}}, "HSE06": {"clean": {"for electrons": 0.56, "for holes": 0.59}, "doped": {"for electrons": 0.53, "for holes": 0.62}}}, "at_a_lower_density_in_r2SCAN": {"dopant_density_in_1e14_per_cm2": 0.65, "segregation_energy_eV": {"from the interior of Si": -0.89, "from the interior of PtSi": -1.13}, "electron_barrier_shift_eV": -0.01, "neighbours_at_the_interface": "3 Si at 2.62 to 2.86 Å and 3 Pt at 2.79 to 2.82 Å"}, "sites": [{"relaxed_in": "r2SCAN", "place": "the interior of Si", "sort": "in place of Si", "height_over_the_boundary_A": -14.5, "neighbours": "4 Si at 2.53 to 2.54 Å", "replaces_atom": 52, "counts_as_the_interface": false, "energy_eV": {"r2SCAN": 0.91, "HSE06": 0.95}}, {"relaxed_in": "r2SCAN", "place": "the sixth atomic layer of Si", "sort": "in place of Si", "height_over_the_boundary_A": -8.2, "neighbours": "4 Si at 2.53 to 2.55 Å", "replaces_atom": 89, "counts_as_the_interface": false, "energy_eV": {"r2SCAN": 0.87}}, {"relaxed_in": "r2SCAN", "place": "the third atomic layer of Si", "sort": "in place of Si", "height_over_the_boundary_A": -4.2, "neighbours": "4 Si at 2.54 to 2.59 Å", "replaces_atom": 114, "counts_as_the_interface": true, "energy_eV": {"r2SCAN": 0.73, "HSE06": 0.77}, "electron_barrier_shift_eV": {"r2SCAN": 0.01, "HSE06": 0.01}}, {"relaxed_in": "r2SCAN", "place": "the first atomic layer of Si", "sort": "in place of Si", "height_over_the_boundary_A": -0.9, "neighbours": "4 Si at 2.56 to 2.63 Å", "replaces_atom": 125, "counts_as_the_interface": true, "energy_eV": {"r2SCAN": 0.49}, "electron_barrier_shift_eV": {"r2SCAN": -0.03}}, {"relaxed_in": "r2SCAN", "place": "the first atomic layer of PtSi", "sort": "in place of Si", "height_over_the_boundary_A": 0.9, "neighbours": "4 Si at 2.54 to 2.78 Å and 2 Pt at 2.72 to 2.94 Å", "replaces_atom": 123, "counts_as_the_interface": true, "energy_eV": {"r2SCAN": 0.6}, "electron_barrier_shift_eV": {"r2SCAN": 0.02}}, {"relaxed_in": "r2SCAN", "place": "the first atomic layer of PtSi", "sort": "in place of Si", "height_over_the_boundary_A": 1.1, "neighbours": "1 Si at 2.58 Å and 3 Pt at 2.68 to 2.78 Å", "replaces_atom": 117, "counts_as_the_interface": true, "energy_eV": {"r2SCAN": 0.32}, "electron_barrier_shift_eV": {"r2SCAN": -0.04}}, {"relaxed_in": "r2SCAN", "place": "the first atomic layer of PtSi", "sort": "in place of Si", "height_over_the_boundary_A": 1.2, "neighbours": "3 Si at 2.63 to 2.88 Å and 3 Pt at 2.79 to 2.83 Å", "replaces_atom": 126, "counts_as_the_interface": true, "energy_eV": {"r2SCAN": 0.0, "HSE06": 0.0}, "electron_barrier_shift_eV": {"r2SCAN": -0.03, "HSE06": -0.03}}, {"relaxed_in": "r2SCAN", "place": "the interior of PtSi", "sort": "in place of Si", "height_over_the_boundary_A": 7.3, "neighbours": "6 Pt at 2.61 to 2.85 Å", "replaces_atom": 145, "counts_as_the_interface": false, "energy_eV": {"r2SCAN": 1.16, "HSE06": 1.15}}, {"relaxed_in": "r2SCAN", "place": "the interior of PtSi", "sort": "in place of Si", "height_over_the_boundary_A": 7.9, "neighbours": "6 Pt at 2.61 to 2.77 Å", "replaces_atom": 170, "counts_as_the_interface": false, "energy_eV": {"r2SCAN": 1.2}}], "change_in_an_electrons_potential_energy": {"about": "In r²SCAN, with the dopant on that lowest site: the median over the other atoms in slices of 4 Å, against the deep atoms of Si.", "height_over_the_boundary_A": [-30, -27, -23, -18, -14, -10, -6, -2, 2, 6, 10, 14, 16], "eV": [0.0, 0.0, 0.0, 0.0, 0.0, 0.0, 0.0, -0.02, 0.0, 0.02, 0.03, 0.03, 0.03]}, "structures": {"about": "Cartesian positions in Å, both relaxed in r²SCAN. The doped one has the lowest site at the interface, and began from PET-MAD's relaxed structure. Atoms count from 1.", "cell": [[0.0, 6.6678, 0.0], [-11.5489, 0.0, 0.0], [0.0, 0.0, 61.2814]], "boundary_z": 38.18, "held_atoms": [1, 2, 8, 9, 15, 16, 22, 23, 29, 30, 36, 37, 43, 44, 45, 46, 47, 48, 179, 180, 181, 182, 183, 184, 185, 203, 204, 205, 206, 207, 208, 209], "clean": ["Si -3.852 2.207 7.995", "Si -1.927 3.318 8.755", "Si -1.927 3.312 11.110", "Si -0.002 4.423 11.896", "Si -0.003 4.419 14.253", "Si -9.627 5.529 15.039", "Si -9.627 5.525 17.397", "Si -5.777 5.540 7.995", "Si -3.852 6.652 8.755", "Si -3.852 6.646 11.109", "Si -1.927 1.089 11.896", "Si -1.927 1.085 14.253", "Si -0.003 2.195 15.039", "Si -0.003 2.191 17.397", "Si -0.002 2.207 7.995", "Si -9.627 3.318 8.755", "Si -9.627 3.312 11.110", "Si -7.702 4.423 11.896", "Si -7.702 4.419 14.253", "Si -5.777 5.529 15.039", "Si -5.777 5.525 17.396", "Si -1.927 5.540 7.995", "Si -0.002 6.652 8.755", "Si -0.002 6.646 11.110", "Si -9.627 1.089 11.896", "Si -9.627 1.085 14.253", "Si -7.702 2.195 15.039", "Si -7.702 2.191 17.397", "Si -7.702 2.207 7.995", "Si -5.777 3.318 8.755", "Si -5.777 3.312 11.109", "Si -3.852 4.423 11.896", "Si -3.852 4.419 14.253", "Si -1.927 5.529 15.039", "Si -1.928 5.524 17.397", "Si -9.627 5.540 7.995", "Si -7.702 6.652 8.755", "Si -7.702 6.646 11.109", "Si -5.777 1.089 11.896", "Si -5.777 1.085 14.253", "Si -3.852 2.195 15.040", "Si -3.852 2.191 17.397", "H -3.852 2.207 6.500", "H -5.777 5.540 6.500", "H -0.002 2.207 6.500", "H -1.927 5.540 6.500", "H -7.702 2.207 6.500", "H -9.627 5.540 6.500", "Si -7.702 6.635 18.183", "Si -7.702 6.631 20.540", "Si -5.777 1.074 21.326", "Si -5.777 1.070 23.684", "Si -3.851 2.179 24.472", "Si -3.851 2.175 26.831", "Si -1.925 3.284 27.621", "Si -1.924 3.279 29.981", "Si 0.004 4.394 30.771", "Si -11.539 4.393 33.133", "Si -9.615 5.519 33.952", "Si -9.627 3.301 18.183", "Si -9.627 3.297 20.540", "Si -7.703 4.408 21.327", "Si -7.704 4.404 23.685", "Si -5.777 5.514 24.467", "Si -5.777 5.509 26.823", "Si -3.851 6.616 27.610", "Si -3.850 6.608 29.966", "Si -1.942 1.057 30.776", "Si -1.953 1.049 33.141", "Si 0.000 2.147 33.860", "Si -3.852 6.635 18.182", "Si -3.853 6.630 20.540", "Si -1.928 1.072 21.326", "Si -1.929 1.067 23.684", "Si -0.005 2.177 24.469", "Si -0.006 2.171 26.826", "Si -9.632 3.282 27.608", "Si -9.634 3.276 29.962", "Si -7.717 4.388 30.742", "Si -7.726 4.386 33.095", "Si -5.800 5.490 33.830", "Si -5.777 3.302 18.183", "Si -5.777 3.298 20.541", "Si -3.852 4.407 21.327", "Si -3.851 4.403 23.685", "Si -1.926 5.512 24.473", "Si -1.924 5.507 26.831", "Si -0.005 6.621 27.628", "Si -0.005 6.619 29.991", "Si -9.616 1.056 30.761", "Si -9.601 1.056 33.121", "Si -7.660 2.169 33.891", "Si -0.003 6.635 18.183", "Si -0.003 6.630 20.540", "Si -9.628 1.073 21.326", "Si -9.628 1.068 23.683", "Si -7.704 2.179 24.467", "Si -7.705 2.174 26.823", "Si -5.781 3.285 27.606", "Si -5.785 3.281 29.960", "Si -3.858 4.380 30.748", "Si -3.864 4.368 33.101", "Si -1.943 5.473 33.883", "Si -1.927 3.301 18.183", "Si -1.927 3.296 20.541", "Si -0.003 4.407 21.327", "Si -0.002 4.402 23.685", "Si -9.629 5.514 24.474", "Si -9.629 5.510 26.834", "Si -7.700 6.620 27.612", "Si -7.696 6.616 29.969", "Si -5.766 1.061 30.747", "Si -5.752 1.060 33.101", "Si -3.867 2.178 33.982", "Si -9.608 5.521 36.344", "Si -7.639 -0.007 37.115", "Si -6.951 -0.052 39.418", "Si -0.013 2.095 36.195", "Si -9.594 3.217 36.851", "Si -9.608 3.187 39.135", "Si -5.817 5.487 36.163", "Si -3.903 6.565 36.942", "Si -4.335 6.084 39.184", "Si -7.605 2.176 36.253", "Si -5.792 3.370 37.217", "Si -5.982 4.201 39.527", "Si -1.959 5.430 36.228", "Si -0.075 6.554 37.040", "Si -0.489 6.509 39.362", "Si -3.883 2.185 36.387", "Si -1.878 3.214 37.075", "Si -1.465 3.092 39.383", "Pt -2.300 5.265 40.411", "Pt -11.103 1.701 40.481", "Pt -11.180 4.496 40.274", "Pt -1.723 0.755 42.190", "Si -10.027 6.392 41.382", "Si -0.925 4.777 42.452", "Si -3.075 2.366 40.935", "Pt -2.536 3.163 43.430", "Pt -11.073 6.275 43.600", "Pt -10.482 2.125 44.845", "Pt -1.793 5.397 45.136", "Si -9.821 4.526 44.544", "Si -1.192 2.918 45.481", "Si -3.062 0.546 44.104", "Si -0.095 2.467 42.759", "Pt -8.281 4.800 40.372", "Pt -5.227 1.336 40.470", "Pt -4.718 3.984 41.656", "Pt -7.609 0.552 41.910", "Si -3.901 6.458 41.647", "Si -6.941 4.788 42.402", "Si -8.968 2.427 41.285", "Pt -8.206 3.086 43.467", "Pt -5.358 6.225 43.523", "Pt -4.724 2.067 44.913", "Pt -7.555 5.384 45.150", "Si -4.067 4.538 44.557", "Si -6.956 2.919 45.561", "Si -8.841 0.473 44.016", "Si -5.951 2.148 42.805", "Pt -2.478 1.158 46.547", "Pt -11.125 4.328 46.629", "Pt -10.481 0.140 48.031", "Pt -1.800 3.454 48.199", "Si -9.838 2.607 47.628", "Si -1.174 0.973 48.625", "Si -3.079 5.241 47.151", "Si -0.178 0.328 45.985", "Pt -2.472 5.855 49.625", "Pt -11.104 2.452 49.676", "Pt -10.495 4.821 51.179", "Pt -1.780 1.503 51.172", "Si -9.821 0.681 50.695", "Si -1.231 5.729 51.818", "Si -3.085 3.313 50.243", "Si -0.193 5.005 49.117", "Pt -2.461 3.920 52.719", "Pt -11.122 0.528 52.673", "Pt -10.461 2.881 54.221", "Pt -1.799 6.273 54.267", "Si -9.849 5.413 53.706", "Si -1.187 3.741 54.781", "Si -3.072 1.388 53.234", "Si -0.204 3.002 52.306", "Pt -8.269 1.156 46.547", "Pt -5.337 4.373 46.639", "Pt -4.711 0.131 48.035", "Pt -7.574 3.476 48.182", "Si -4.054 2.616 47.614", "Si -6.973 0.978 48.618", "Si -8.885 5.240 47.133", "Si -5.983 0.302 45.994", "Pt -8.251 5.853 49.632", "Pt -5.331 2.438 49.654", "Pt -4.718 4.812 51.173", "Pt -7.555 1.508 51.166", "Si -4.046 0.677 50.688", "Si -7.005 5.729 51.817", "Si -8.861 3.320 50.239", "Si -5.976 5.006 49.134", "Pt -8.235 3.920 52.719", "Pt -5.348 0.528 52.673", "Pt -4.686 2.881 54.221", "Pt -7.574 6.273 54.267", "Si -4.074 5.413 53.706", "Si -6.962 3.741 54.781", "Si -8.847 1.388 53.234", "Si -5.978 3.001 52.304"], "doped": ["Si -3.852 2.207 7.894", "Si -1.927 3.318 8.654", "Si -1.928 3.311 11.008", "Si -0.004 4.421 11.795", "Si -0.004 4.415 14.151", "Si -9.629 5.525 14.937", "Si -9.630 5.519 17.295", "Si -5.777 5.540 7.894", "Si -3.852 6.652 8.653", "Si -3.853 6.645 11.008", "Si -1.928 1.087 11.795", "Si -1.929 1.081 14.151", "Si -0.005 2.191 14.937", "Si -0.006 2.185 17.294", "Si -0.002 2.207 7.894", "Si -9.626 3.318 8.654", "Si -9.628 3.311 11.008", "Si -7.703 4.421 11.795", "Si -7.704 4.415 14.151", "Si -5.779 5.525 14.937", "Si -5.780 5.519 17.294", "Si -1.927 5.540 7.894", "Si -0.002 6.652 8.653", "Si -0.003 6.645 11.008", "Si -9.628 1.087 11.795", "Si -9.629 1.081 14.151", "Si -7.704 2.191 14.937", "Si -7.705 2.185 17.294", "Si -7.702 2.207 7.894", "Si -5.777 3.318 8.653", "Si -5.778 3.311 11.008", "Si -3.853 4.421 11.794", "Si -3.854 4.415 14.151", "Si -1.930 5.525 14.937", "Si -1.931 5.519 17.294", "Si -9.626 5.540 7.894", "Si -7.702 6.652 8.653", "Si -7.703 6.645 11.008", "Si -5.778 1.087 11.794", "Si -5.779 1.081 14.151", "Si -3.854 2.191 14.937", "Si -3.855 2.185 17.294", "H -3.852 2.207 6.399", "H -5.777 5.540 6.399", "H -0.002 2.207 6.399", "H -1.927 5.540 6.399", "H -7.701 2.207 6.399", "H -9.626 5.540 6.399", "Si -7.705 6.630 18.080", "Si -7.706 6.624 20.438", "Si -5.781 1.067 21.224", "Si -5.781 1.063 23.581", "Si -3.856 2.172 24.370", "Si -3.856 2.167 26.729", "Si -1.928 3.274 27.520", "Si -1.926 3.267 29.882", "Si -0.001 4.381 30.682", "Si -11.543 4.377 33.051", "Si -9.623 5.507 33.877", "Si -9.630 3.295 18.080", "Si -9.631 3.289 20.437", "Si -7.706 4.400 21.223", "Si -7.708 4.395 23.580", "Si -5.782 5.506 24.363", "Si -5.783 5.502 26.718", "Si -3.854 6.607 27.505", "Si -3.853 6.600 29.860", "Si -1.937 1.041 30.666", "Si -1.940 1.028 33.029", "Si -0.006 2.136 33.793", "Si -3.856 6.629 18.080", "Si -3.857 6.623 20.437", "Si -1.932 1.065 21.224", "Si -1.933 1.059 23.581", "Si -0.009 2.168 24.366", "Si -0.011 2.160 26.723", "Si -9.638 3.272 27.508", "Si -9.643 3.264 29.864", "Si -7.726 4.379 30.645", "Si -7.737 4.376 33.001", "Si -5.804 5.498 33.703", "Si -5.780 3.296 18.080", "Si -5.781 3.290 20.437", "Si -3.856 4.399 21.223", "Si -3.857 4.394 23.580", "Si -1.931 5.502 24.366", "Si -1.931 5.495 26.724", "Si -0.011 6.606 27.516", "Si -0.012 6.598 29.876", "Si -9.634 1.039 30.652", "Si -9.630 1.032 33.009", "Si -7.693 2.141 33.756", "Si -0.006 6.629 18.080", "Si -0.007 6.623 20.437", "Si -9.631 1.065 21.223", "Si -9.633 1.059 23.580", "Si -7.709 2.171 24.365", "Si -7.711 2.165 26.722", "Si -5.787 3.280 27.502", "Si -5.791 3.279 29.855", "Si -3.860 4.374 30.644", "Si -3.863 4.364 32.998", "Si -1.946 5.461 33.802", "Si -1.931 3.295 18.080", "Si -1.931 3.289 20.437", "Si -0.006 4.399 21.223", "Si -0.007 4.392 23.580", "Si -9.633 5.504 24.368", "Si -9.634 5.498 26.726", "Si -7.708 6.609 27.507", "Si -7.707 6.605 29.864", "Si -5.774 1.056 30.625", "Si -5.763 1.059 32.972", "Si -3.854 2.157 33.833", "Si -9.611 5.514 36.282", "Si -7.633 -0.025 37.061", "Si -6.965 -0.050 39.404", "Si -0.019 2.092 36.143", "Si -9.597 3.213 36.813", "Si -9.607 3.225 39.114", "Si -5.819 5.519 36.029", "Si -3.905 6.560 36.867", "Si -4.317 6.188 39.136", "Si -7.659 2.129 36.105", "Si -5.795 3.330 36.848", "Sn -5.991 3.911 39.406", "Si -1.962 5.422 36.157", "Si -0.084 6.548 36.988", "Si -0.528 6.517 39.316", "Si -3.850 2.152 36.217", "Si -1.896 3.207 37.016", "Si -1.517 3.096 39.350", "Pt -2.341 5.283 40.395", "Pt -11.152 1.707 40.448", "Pt -11.239 4.495 40.220", "Pt -1.743 0.762 42.187", "Si -10.100 6.403 41.374", "Si -0.926 4.784 42.426", "Si -3.098 2.399 40.965", "Pt -2.479 3.147 43.484", "Pt -11.098 6.283 43.596", "Pt -10.471 2.124 44.850", "Pt -1.802 5.404 45.143", "Si -9.833 4.531 44.533", "Si -1.177 2.903 45.518", "Si -3.059 0.542 44.113", "Si -0.092 2.457 42.761", "Pt -8.391 4.881 40.441", "Pt -5.266 1.387 40.468", "Pt -4.666 3.992 41.882", "Pt -7.628 0.593 41.932", "Si -3.924 6.488 41.636", "Si -6.958 4.822 42.398", "Si -9.029 2.431 41.268", "Pt -8.219 3.096 43.436", "Pt -5.374 6.260 43.527", "Pt -4.713 2.042 44.963", "Pt -7.568 5.383 45.134", "Si -4.067 4.536 44.527", "Si -6.965 2.917 45.539", "Si -8.860 0.470 44.019", "Si -5.963 2.142 42.859", "Pt -2.473 1.143 46.579", "Pt -11.128 4.341 46.626", "Pt -10.478 0.141 48.045", "Pt -1.801 3.460 48.192", "Si -9.836 2.616 47.619", "Si -1.173 0.965 48.642", "Si -3.085 5.238 47.153", "Si -0.174 0.324 45.993", "Pt -2.474 5.851 49.646", "Pt -11.104 2.457 49.667", "Pt -10.495 4.817 51.180", "Pt -1.779 1.510 51.171", "Si -9.820 0.688 50.696", "Si -1.228 5.728 51.823", "Si -3.087 3.314 50.239", "Si -0.197 5.005 49.121", "Pt -2.461 3.920 52.719", "Pt -11.122 0.528 52.674", "Pt -10.461 2.881 54.221", "Pt -1.799 6.273 54.267", "Si -9.849 5.413 53.706", "Si -1.187 3.741 54.781", "Si -3.072 1.388 53.234", "Si -0.203 3.005 52.307", "Pt -8.267 1.157 46.549", "Pt -5.344 4.386 46.605", "Pt -4.712 0.112 48.063", "Pt -7.573 3.482 48.170", "Si -4.059 2.623 47.596", "Si -6.976 0.977 48.622", "Si -8.886 5.247 47.129", "Si -5.991 0.281 46.021", "Pt -8.254 5.852 49.642", "Pt -5.332 2.445 49.631", "Pt -4.721 4.804 51.182", "Pt -7.552 1.515 51.163", "Si -4.050 0.686 50.686", "Si -7.006 5.729 51.820", "Si -8.858 3.324 50.232", "Si -5.983 4.998 49.143", "Pt -8.235 3.920 52.719", "Pt -5.348 0.528 52.674", "Pt -4.686 2.881 54.221", "Pt -7.573 6.273 54.267", "Si -4.074 5.413 53.706", "Si -6.962 3.741 54.781", "Si -8.847 1.388 53.234", "Si -5.979 3.002 52.308"]}, "run_times": ["r²SCAN relaxation in our DFT code, 21 runs (210 to 211 atoms): 234 to 570 s each on 16 vCPUs (AMD EPYC, Intel Xeon).", "search of the dopant's sites with the learned potential PET-MAD (210 atoms): 826 s on 16 vCPUs (Intel Xeon).", "r²SCAN single point in our DFT code, 24 runs (2 to 210 atoms): 3 to 769 s each on 16 vCPUs (AMD EPYC).", "HSE06 single point in our DFT code, 5 runs (210 atoms): 362 to 427 s each on 32 vCPUs (AMD EPYC).", "HSE06 single point in our DFT code, 5 runs (210 atoms): 205 to 252 s each on 16 vCPUs (AMD EPYC).", "r²SCAN relaxation in our DFT code, 4 runs (420 atoms): 534 to 756 s each on 32 vCPUs (AMD EPYC).", "r²SCAN single point in our DFT code, 4 runs (420 atoms): 412 to 686 s each on 32 vCPUs (AMD EPYC).", "r²SCAN band edges of a bulk crystal in our DFT code, 2 runs (2 atoms): 5 s each on 16 vCPUs (AMD EPYC).", "HSE06 band edges of a bulk crystal in our DFT code (2 atoms): 7 s on 16 vCPUs (AMD EPYC)."]}